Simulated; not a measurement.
{"formula": "Pd8Se", "space_group": "P-62m", "property": "magnetic ground state among collinear orders", "method": {"name": "r²SCAN", "program": "dft", "known_error": "On metals with no moment on V to Ni or in an f shell in our tests, it told rightly whether a magnet has a net moment or is an antiferromagnet in 4 of 7, gave moments to 7 of 18 that have no magnetic order, and made weak magnets' moments several times too large. Its competing phases and elements may have used any of our builds. Put on one zero, their energies agreed within 0.13 meV per atom in nine of ten, but about one magnetic run in fifty ended in another state."}, "notes": ["The moments are spins alone, and a site's is that within a sphere whose radius is about 0.4 of its atom's shortest bond.", "A label such as Pd1 counts that element's sites, in the structure's order."], "caution": "Some of these results are doubtful; see the notes after them.", "structure": {"cell": {"a": 7.498, "c": 2.839}, "sites": [["Pd", "2c", "1/3", "2/3", 0], ["Pd", "3f", 0.2895, 0, 0], ["Pd", "3g", 0.6314, 0, 0.5], ["Se", "1b", 0, 0, 0.5]], "relaxed_in": "r²SCAN", "starting_structure": "a calculated one from the Open Quantum Materials Database"}, "values": {"magnetic_order": "ferromagnetic", "kind_of_order_is_decided_in_this_method": true, "net_moment_μB_per_formula_unit": 1.16, "magnetisation_T": 0.098, "site_moments_μB": {"Pd1": 0.26, "Pd2": 0.1, "Pd3": 0.13}, "spin_polarisation_at_fermi_level_percent": -42, "list_of_orders": [{"order": "parallel spins", "energy_meV_per_magnetic_atom": 0}, {"order": "no moments", "energy_meV_per_magnetic_atom": 1.3}]}, "ground_state": {"method": "r²SCAN", "program": "dft", "energy_above_hull_meV_per_atom": 122}, "notes_on_the_results": {"notes": ["By their coarse meshes of k-points, the list's energies can be several meV off.", "The polarisation is averaged over about 0.1 eV, and is negative since it favours the minority spin.", "DFT often gives a metal weak moments that the real one lacks, so this one's may not be real.", "This is the lowest state found from six collinear starts. The list's distances and energies, per magnetic atom, are from rougher runs with fewer k-points, on the structure relaxed from parallel spins. With the full k-points, and relaxed only where that promised a gain, the best other state lies 5.7 meV per magnetic atom higher. The atoms that count as magnetic here are 1/4 of the Pd."]}}